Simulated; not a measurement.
{"subject": "A step of wet etching: the Zn–O bond of Zn(OH)(H₂O)₂–OZn(OH)(H₂O)₂, attacked in water by acetic acid, with 3 further water molecules", "context": "The cluster is a free molecule that stands for one site of an oxide of In, Ga, Zn or Sn, such as IGZO or ITO, with no lattice to hold it. A metal starts with at most four neighbours here, fewer than it has in many solids, and so may react far more easily than its film. Its levels include its uptake of water, which is taken to be fast, so they aren't like for like with a nonmetal's. It can take up only the case's own few waters, which it shares with any second metal, so it may still have too few. The etchant is met in etchants and developers with acetic acid. Clusters and etchants are crossed systematically, so this needn't be a workable etch, and one step's rate isn't a film's etch rate.", "cluster_smiles": "[OH][Zn](<-[OH2])(<-[OH2])[O:2][Zn:1]([OH])(<-[OH2])<-[OH2]", "etchant_smiles": "[OH:3]C(C)=O", "numbered_atoms": "1 is the centre, 2 leaves it, and 3 or an atom like it attacks. Protons on N, O, S and halogens are free to move, so the names are of the starting forms.", "total_charge": 0, "method": {"search": "A learned potential (OrbMol-v2), with a correction for the solvent that we fitted to DFT, searched at random for the complexes, intermediates and saddles, with protons passing directly or by way of the other molecules. It kept only paths on which the named etchant breaks the named bond, though a water may bind the centre too, and which leave the cluster's other bonds whole. So an attack by another of the molecules, on another bond or on a capping group may be faster. It also left out structures with a further bridge to a metal, which can be much lower. Most of that search ran on a quicker network that we taught to copy the potential, which then refined the lowest. A second search tried more of the waters on each metal, and other ways of sharing them and their protons, at the minima and saddles of the likelier paths, and a third did so again at those that then seemed to decide the barrier. DFT converged those that seemed clearly lower, and ωB97M-V chose among them. B3LYP-D4 binds each of a metal's ligands about 10 kJ/mol more weakly than ωB97M-V. That, and its liking for H₃O⁺, were then allowed for in choosing those forms, the paths and the side wells. All structures are closed shells, so no path by way of radicals, or of the solid's own electrons and holes, was searched.", "structures_and_vibrations": "B3LYP-D4 in PySCF, in a C-PCM continuum of water with SMD's radii (but at least 2 Å for metals), then converged the lowest candidates, followed each saddle downhill to both its ends by relaxations in short steps, and gave the vibrations, by differences of its forces. Its basis is def2-SVP on H to F, and def2-TZVP on heavier atoms without the main groups' f functions, with diffuse functions on N, chalcogens and halogens. Every structure, vibration and energy here is from DFT or beyond. ", "energies": "Final energies are single points by PySCF, in the def2-TZVPD basis with density fitting, in SMD's continuum of water at 25 °C, with SMD18's radii for Br and I and at least 2 Å for each metal. Elements past Kr have def2's scalar-relativistic core potentials, and there is no other relativity, no spin–orbit coupling and no counterpoise correction. The second continuum is C-PCM, with 1.2 times the van der Waals radii (1.32 Å for H, and at least 2.4 Å for metals) and no surface tensions. The values in a vacuum are on the same structures. There most ions with two or more negative charges don't bind their last electrons, which only the basis holds in. CCSD(T) is a composite estimate of its basis limit in a vacuum, with ωB97M-V's solvation energy added: Hartree–Fock in quadruple zeta, MP2's correlation extrapolated from triple and quadruple zeta (both by PySCF), and Psi4's DLPNO-CCSD(T) less its local MP2 in triple zeta, with its normal cut-offs, but for a tight one on pairs and looser ones on triples. The bases are jun-cc-pV(n+d)Z for H, B to F and Al to Cl, cc-pwCVnZ for the d block, and aug-cc-pwCVnZ less its highest diffuse shell for the heavier p block, with core potentials from Cu on. The d block's outer cores and the heavier p block's d shells are correlated, and other cores are frozen. On 14 small reactions of ours, the local approximation was 0.014 eV (0.6% of their mean size) from canonical CCSD(T) on average, and at most 0.04 eV (3%), and bound every complex a little too weakly.", "charges_and_bond_orders": "Charges, Wiberg's bond orders (both in intrinsic atomic orbitals) and frontier levels are ωB97M-V's in SMD. Atoms are numbered by their lines in that point's own structure, and angles are in degrees.", "free_energies": "A free energy adds to each method's energy the zero-point and thermal terms of a rigid rotor and harmonic oscillator, with Grimme's free-rotor entropy for soft modes, at 1 mol/L. Each state is the lowest arrangement that was found for it, with no symmetry number or entropy of conformers, so values are for one bond. Changes of conformer and of hydrogen bonds, the moves of protons away from an intermediate's centre or within the reactants' and products' complexes, and a metal's uptake of water are all taken to be fast.", "barriers_and_rates": "The barrier is the largest rise in free energy along the path, from the separate reactants, their complex, or any intermediate that is reached before that rise's top. B3LYP-D4, with estimated thermal terms, judges which minima off the path are so reached. But where such a minimum seemed deep enough to raise the barrier, and its way in lay within about 30 kJ/mol of that top, ωB97M-V at 25 °C settles it for all methods. Every method's barrier is along the path that is lowest by ωB97M-V, which needn't be its own lowest. Rates are Eyring's, with no tunnelling or recrossing. The continuum is that of pure water at 25 °C at every temperature, which is a rough stand-in for a hot or concentrated bath, and its own entropy is counted in the energy. Bringing molecules together costs a gas's entropy here, so a barrier from the separate reactants probably grows too fast with temperature, by roughly 15 kJ/mol in 100 K, and these rates give no reliable activation energy."}, "known_errors": "These calculations missed their check against measurements, in every method. On 31 measured rates of molecules in water, ωB97M-V's barriers are 13 kJ/mol (17%) off on average, which is over a hundredfold in rate. It orders 49 of 53 clearly different pairs of molecules' rates rightly, but its differences are about as far off as the measured ones are large. Against 19 etch rates of Si, Ge and their compounds, each taken as one site's barrier, it's 27 kJ/mol (30%) off, and orders only 16 of 21 clear pairs rightly, so it doesn't predict selectivities. Its 22 activation energies are 30 kJ/mol (51%) too low on average. No molecule tested an oxidation, fluoride's attack on Si, or any bond of Si or Ge but Si–O, and nothing tested HfO₂, ZrO₂, a low-k film or any III–V compound but AlN. For metals, ωB97M-V's barriers are 15 kJ/mol (29%) too low on average for eight exchanges on dissolved Al and Ga. Against nine etch rates of metals' oxides they are 44 (54%) too low, and order only 8 of 14 clear pairs rightly. In our own tests, three new searches in place of the one, with an earlier and less thorough way of following them up, moved 102 barriers by 4 kJ/mol (6%) on average, 13 of them by over 10, and by at most 26. Converging and vibrating the structures again in a triple-zeta basis on every atom moved 21 smaller cases' barriers by 1.2 kJ/mol (1.4%) on average, and by at most 4. The forces leave out the grid's response. Adding it, on a finer grid, moved 34 structures' free energies by 0.3 kJ/mol on average (0.4% of a typical barrier), and by at most 3.", "separate_reactants": {"about": "The zero of every level is the cluster alone at 1 mol/L, and the etchant together with its waters at 1 mol/L, each in the continuum. The cluster's form has OH(Zn) and OH(Zn)(Zn) in place of the named form's O(Zn)(Zn) and OH₂(Zn), since none was found that is clearly lower by ωB97M-V. Its metal has taken up no more water there, so the other levels include any that it then binds.", "cluster": {"centre": "Zn6", "centre's_charge": 1.54, "centre's_neighbours": [{"atoms": "Zn6–O5", "group": "OH(Zn), which leaves", "length_ang": 2.0, "bond_order": 0.16, "charge": -1.17, "hydrogen_bonds_accepted": 0}, {"atoms": "Zn6–O7", "group": "OH", "length_ang": 1.952, "bond_order": 0.21, "charge": -1.08, "hydrogen_bonds_accepted": 1, "angle_from_the_leaving_atom": 105}, {"atoms": "Zn6–O8", "group": "OH₂", "length_ang": 2.078, "bond_order": 0.12, "charge": -0.81, "hydrogen_bonds_accepted": 0, "angle_from_the_leaving_atom": 111}, {"atoms": "Zn6–O9", "group": "OH", "length_ang": 1.949, "bond_order": 0.21, "charge": -1.08, "hydrogen_bonds_accepted": 1, "angle_from_the_leaving_atom": 101}], "highest_filled_eV": -10.229, "lowest_empty_eV": 0.43, "imaginary_modes_counted_as_real_per_cm": ["68i"]}, "etchant_with_its_waters": {"molecules": "C₂H₄O₂ + 3 H₂O", "highest_filled_eV": -10.681}}, "mechanism": "binding first: the metal takes a new group, beside its waters or in place of one, and the bond breaks afterwards", "lowest_path_found": [{"point": "the reactants' complex", "molecules": "Zn₂H₁₃O₈⁺ + C₂H₃O₂⁻ + 2 H₂O", "free_energy_at_25_C_kJ_per_mol": {"ωB97M-V": -30.4, "PBE0-D3(BJ)": -31.6, "r²SCAN-D4": -37.9, "LC-ωPBE-D3(BJ)": -24.7, "ωB97M-V in C-PCM": -40.2}, "energy_without_thermal_terms_by_ωB97M-V_kJ_per_mol": -109.3, "centre": "Zn6", "centre's_charge": 1.56, "centre's_neighbours": [{"atoms": "Zn6–O5", "group": "OH(Zn), which leaves", "length_ang": 1.983, "bond_order": 0.17, "charge": -1.18, "hydrogen_bonds_accepted": 0}, {"atoms": "Zn6–O7", "group": "OH₂", "length_ang": 2.124, "bond_order": 0.12, "charge": -0.82, "hydrogen_bonds_accepted": 0, "angle_from_the_leaving_atom": 102}, {"atoms": "Zn6–O8", "group": "OH₂", "length_ang": 2.115, "bond_order": 0.12, "charge": -0.87, "hydrogen_bonds_accepted": 0, "angle_from_the_leaving_atom": 97}, {"atoms": "Zn6–O9", "group": "OH₂", "length_ang": 2.07, "bond_order": 0.14, "charge": -0.84, "hydrogen_bonds_accepted": 0, "angle_from_the_leaving_atom": 111}, {"atoms": "Zn6–O16", "group": "OH₂", "length_ang": 2.116, "bond_order": 0.13, "charge": -0.86, "hydrogen_bonds_accepted": 0, "angle_from_the_leaving_atom": 103}]}, {"point": "saddle 1", "what": "Between the two ends of its descents, Zn6–O13 forms.", "unstable_mode_per_cm": "80i", "that_mode_mostly_changes": ["Zn6–O13"], "free_energy_at_25_C_kJ_per_mol": {"ωB97M-V": -22.9, "PBE0-D3(BJ)": -30.8, "r²SCAN-D4": -34.3, "LC-ωPBE-D3(BJ)": -21.9, "ωB97M-V in C-PCM": -33.4}, "energy_without_thermal_terms_by_ωB97M-V_kJ_per_mol": -101.2, "centre": "Zn6", "centre's_charge": 1.55, "centre's_neighbours": [{"atoms": "Zn6–O5", "group": "OH(Zn), which leaves", "length_ang": 1.934, "bond_order": 0.22, "charge": -1.18, "hydrogen_bonds_accepted": 0}, {"atoms": "Zn6–O7", "group": "OH₂", "length_ang": 2.049, "bond_order": 0.14, "charge": -0.85, "hydrogen_bonds_accepted": 0, "angle_from_the_leaving_atom": 103}, {"atoms": "Zn6–O8", "group": "OH₂", "length_ang": 2.038, "bond_order": 0.14, "charge": -0.87, "hydrogen_bonds_accepted": 0, "angle_from_the_leaving_atom": 110}, {"atoms": "Zn6–O9", "group": "OH₂", "length_ang": 1.998, "bond_order": 0.17, "charge": -0.85, "hydrogen_bonds_accepted": 0, "angle_from_the_leaving_atom": 125}, {"atoms": "Zn6–O13", "group": "O(C)", "length_ang": 2.846, "bond_order": 0, "charge": -0.68, "hydrogen_bonds_accepted": 2, "angle_from_the_leaving_atom": 79}]}, {"point": "intermediate 1", "what": "an intermediate with the bond whole, and a new group other than water on the metal", "molecules": "Zn₂C₂H₁₆O₁₀ + 2 H₂O", "free_energy_at_25_C_kJ_per_mol": {"ωB97M-V": -46.5, "PBE0-D3(BJ)": -40.7, "r²SCAN-D4": -51.6, "LC-ωPBE-D3(BJ)": -38.3, "ωB97M-V in C-PCM": -50.0}, "energy_without_thermal_terms_by_ωB97M-V_kJ_per_mol": -118.4, "centre": "Zn6", "centre's_charge": 1.55, "centre's_neighbours": [{"atoms": "Zn6–O5", "group": "OH(Zn), which leaves", "length_ang": 2.054, "bond_order": 0.15, "charge": -1.09, "hydrogen_bonds_accepted": 1}, {"atoms": "Zn6–O4", "group": "OH₂", "length_ang": 2.213, "bond_order": 0.09, "charge": -0.82, "hydrogen_bonds_accepted": 0, "angle_from_the_leaving_atom": 89}, {"atoms": "Zn6–O7", "group": "OH₂", "length_ang": 2.141, "bond_order": 0.11, "charge": -0.83, "hydrogen_bonds_accepted": 0, "angle_from_the_leaving_atom": 90}, {"atoms": "Zn6–O8", "group": "OH₂", "length_ang": 2.161, "bond_order": 0.11, "charge": -0.85, "hydrogen_bonds_accepted": 0, "angle_from_the_leaving_atom": 99}, {"atoms": "Zn6–O9", "group": "OH₂", "length_ang": 2.16, "bond_order": 0.11, "charge": -0.83, "hydrogen_bonds_accepted": 0, "angle_from_the_leaving_atom": 173}, {"atoms": "Zn6–O13", "group": "O(C)", "length_ang": 2.12, "bond_order": 0.12, "charge": -0.72, "hydrogen_bonds_accepted": 1, "angle_from_the_leaving_atom": 90}]}, {"point": "saddle 2", "what": "Between the two ends of its descents, Zn6–O5 breaks.", "unstable_mode_per_cm": "113i", "that_mode_mostly_changes": ["O5–Zn6"], "free_energy_at_25_C_kJ_per_mol": {"ωB97M-V": -10.8, "PBE0-D3(BJ)": -18.9, "r²SCAN-D4": -21.4, "LC-ωPBE-D3(BJ)": -9.6, "ωB97M-V in C-PCM": -20.7}, "energy_without_thermal_terms_by_ωB97M-V_kJ_per_mol": -86.5, "centre": "Zn6", "centre's_charge": 1.55, "centre's_neighbours": [{"atoms": "Zn6–O5", "group": "OH(Zn), which leaves", "length_ang": 2.633, "bond_order": 0.04, "charge": -1.09, "hydrogen_bonds_accepted": 1}, {"atoms": "Zn6–O7", "group": "OH₂", "length_ang": 2.1, "bond_order": 0.12, "charge": -0.84, "hydrogen_bonds_accepted": 0, "angle_from_the_leaving_atom": 153}, {"atoms": "Zn6–O8", "group": "OH", "length_ang": 1.928, "bond_order": 0.22, "charge": -1.01, "hydrogen_bonds_accepted": 2, "angle_from_the_leaving_atom": 93}, {"atoms": "Zn6–O9", "group": "OH₂", "length_ang": 2.063, "bond_order": 0.13, "charge": -0.86, "hydrogen_bonds_accepted": 0, "angle_from_the_leaving_atom": 63}, {"atoms": "Zn6–O13", "group": "O(C)", "length_ang": 1.998, "bond_order": 0.17, "charge": -0.76, "hydrogen_bonds_accepted": 1, "angle_from_the_leaving_atom": 83}]}, {"point": "the products' complex", "molecules": "ZnC₂H₈O₅ + ZnH₆O₄ + 3 H₂O", "free_energy_at_25_C_kJ_per_mol": {"ωB97M-V": -30.3, "PBE0-D3(BJ)": -40.3, "r²SCAN-D4": -40.1, "LC-ωPBE-D3(BJ)": -29.6, "ωB97M-V in C-PCM": -33.5}, "energy_without_thermal_terms_by_ωB97M-V_kJ_per_mol": -105.7, "centre": "Zn6", "centre's_charge": 1.54, "centre's_neighbours": [{"atoms": "Zn6–O5", "group": "OH(Zn), which leaves", "length_ang": 3.714, "bond_order": 0, "charge": -1.0, "hydrogen_bonds_accepted": 2}, {"atoms": "Zn6–O7", "group": "OH₂", "length_ang": 2.052, "bond_order": 0.13, "charge": -0.84, "hydrogen_bonds_accepted": 0}, {"atoms": "Zn6–O8", "group": "OH", "length_ang": 1.937, "bond_order": 0.22, "charge": -1.01, "hydrogen_bonds_accepted": 2}, {"atoms": "Zn6–O9", "group": "OH₂", "length_ang": 2.021, "bond_order": 0.15, "charge": -0.88, "hydrogen_bonds_accepted": 0}, {"atoms": "Zn6–O13", "group": "O(C)", "length_ang": 1.967, "bond_order": 0.18, "charge": -0.79, "hydrogen_bonds_accepted": 0}]}], "barrier": {"at_25_C_kJ_per_mol": {"ωB97M-V": 35.8, "PBE0-D3(BJ)": 21.8, "LC-ωPBE-D3(BJ)": 28.7}, "range_over_the_methods_kJ_per_mol": 14.0, "that_range_as_percent_of_ωB97M-V's_barrier": 39, "by_ωB97M-V_it_runs": "from intermediate 1 to saddle 2", "its_parts_by_ωB97M-V_kJ_per_mol": {"energy_in_a_vacuum": 2.6, "zero_point_energy": -0.3, "thermal_enthalpy": -4.7, "minus_T_times_entropy": 8.9}, "the_same_rise_by_the_structures'_B3LYP-D4_kJ_per_mol": 27.3}, "rates": [{"celsius": 25, "barrier_by_ωB97M-V_kJ_per_mol": 35.8, "log10_of_the_rate_per_second_with_1_mol_per_L_of_etchant": {"ωB97M-V": 6.5, "PBE0-D3(BJ)": 9.0, "r²SCAN-D4": 7.5, "LC-ωPBE-D3(BJ)": 7.8, "ωB97M-V in C-PCM": 7.7}}, {"celsius": 80, "barrier_by_ωB97M-V_kJ_per_mol": 37.4, "log10_of_the_rate_per_second_with_1_mol_per_L_of_etchant": {"ωB97M-V": 7.3, "PBE0-D3(BJ)": 9.4, "r²SCAN-D4": 8.2, "LC-ωPBE-D3(BJ)": 8.4, "ωB97M-V in C-PCM": 8.3}}], "another_path": {"mechanism": "binding first: the metal takes a new group, beside its waters or in place of one, and the bond breaks afterwards", "points": ["the reactants' complex", "saddle 1", "intermediate 1", {"point": "saddle 3", "what": "Between the two ends of its descents, H32 moves from O15 to O5.", "unstable_mode_per_cm": "548i", "that_mode_mostly_changes": ["O5–H32", "O15–H32"], "free_energy_at_25_C_kJ_per_mol": {"ωB97M-V": -8.0, "PBE0-D3(BJ)": -25.3, "r²SCAN-D4": -28.9, "LC-ωPBE-D3(BJ)": -11.5, "ωB97M-V in C-PCM": -11.0}, "energy_without_thermal_terms_by_ωB97M-V_kJ_per_mol": -77.8, "centre": "Zn6", "centre's_charge": 1.54, "centre's_neighbours": [{"atoms": "Zn6–O5", "group": "OH(Zn), which leaves", "length_ang": 2.059, "bond_order": 0.13, "charge": -0.97, "hydrogen_bonds_accepted": 1}, {"atoms": "Zn6–O7", "group": "OH", "length_ang": 1.945, "bond_order": 0.2, "charge": -1.08, "hydrogen_bonds_accepted": 1, "angle_from_the_leaving_atom": 99}, {"atoms": "Zn6–O8", "group": "OH₂", "length_ang": 2.024, "bond_order": 0.15, "charge": -0.88, "hydrogen_bonds_accepted": 0, "angle_from_the_leaving_atom": 101}, {"atoms": "Zn6–O13", "group": "O(C)", "length_ang": 1.958, "bond_order": 0.19, "charge": -0.79, "hydrogen_bonds_accepted": 0, "angle_from_the_leaving_atom": 114}], "other_changing_bonds": [{"atoms": "O5–H32", "length_ang": 1.226, "bond_order": 0.41}, {"atoms": "O15–H32", "length_ang": 1.195, "bond_order": 0.44}]}, {"point": "intermediate 2", "what": "an intermediate with the bond whole, and a new group other than water on the metal", "molecules": "Zn₂C₂H₁₆O₁₀ + 2 H₂O", "free_energy_at_25_C_kJ_per_mol": {"ωB97M-V": -22.4, "PBE0-D3(BJ)": -20.2, "r²SCAN-D4": -30.7, "LC-ωPBE-D3(BJ)": -14.6, "ωB97M-V in C-PCM": -24.7}, "energy_without_thermal_terms_by_ωB97M-V_kJ_per_mol": -83.2, "centre": "Zn6", "centre's_charge": 1.54, "centre's_neighbours": [{"atoms": "Zn6–O5", "group": "OH₂(Zn), which leaves", "length_ang": 2.223, "bond_order": 0.09, "charge": -0.88, "hydrogen_bonds_accepted": 0}, {"atoms": "Zn6–O1", "group": "OH₂", "length_ang": 2.204, "bond_order": 0.09, "charge": -0.8, "hydrogen_bonds_accepted": 0, "angle_from_the_leaving_atom": 176}, {"atoms": "Zn6–O4", "group": "OH₂", "length_ang": 2.143, "bond_order": 0.11, "charge": -0.86, "hydrogen_bonds_accepted": 0, "angle_from_the_leaving_atom": 94}, {"atoms": "Zn6–O8", "group": "OH", "length_ang": 2.017, "bond_order": 0.18, "charge": -0.98, "hydrogen_bonds_accepted": 2, "angle_from_the_leaving_atom": 89}, {"atoms": "Zn6–O9", "group": "OH₂", "length_ang": 2.212, "bond_order": 0.09, "charge": -0.82, "hydrogen_bonds_accepted": 0, "angle_from_the_leaving_atom": 91}, {"atoms": "Zn6–O13", "group": "O(C)", "length_ang": 2.086, "bond_order": 0.14, "charge": -0.76, "hydrogen_bonds_accepted": 0, "angle_from_the_leaving_atom": 90}], "imaginary_modes_counted_as_real_per_cm": ["79i", "19i"]}, {"point": "saddle 4", "what": "Between the two ends of its descents, Zn6–O5 breaks.", "unstable_mode_per_cm": "92i", "that_mode_mostly_changes": ["O5–Zn6"], "free_energy_at_25_C_kJ_per_mol": {"ωB97M-V": -12.3, "PBE0-D3(BJ)": -14.6, "r²SCAN-D4": -17.3, "LC-ωPBE-D3(BJ)": -10.6, "ωB97M-V in C-PCM": -10.1}, "energy_without_thermal_terms_by_ωB97M-V_kJ_per_mol": -80.7, "centre": "Zn6", "centre's_charge": 1.55, "centre's_neighbours": [{"atoms": "Zn6–O5", "group": "OH₂(Zn), which leaves", "length_ang": 3.064, "bond_order": 0, "charge": -0.85, "hydrogen_bonds_accepted": 0}, {"atoms": "Zn6–O7", "group": "OH", "length_ang": 1.92, "bond_order": 0.23, "charge": -1.01, "hydrogen_bonds_accepted": 2, "angle_from_the_leaving_atom": 74}, {"atoms": "Zn6–O8", "group": "OH₂", "length_ang": 2.011, "bond_order": 0.16, "charge": -0.88, "hydrogen_bonds_accepted": 0, "angle_from_the_leaving_atom": 82}, {"atoms": "Zn6–O13", "group": "O(C)", "length_ang": 1.985, "bond_order": 0.17, "charge": -0.78, "hydrogen_bonds_accepted": 0, "angle_from_the_leaving_atom": 81}, {"atoms": "Zn6–O14", "group": "OH₂", "length_ang": 2.101, "bond_order": 0.11, "charge": -0.81, "hydrogen_bonds_accepted": 0, "angle_from_the_leaving_atom": 177}]}, "the products' complex"], "barrier_at_25_C_kJ_per_mol": {"ωB97M-V": 38.5, "PBE0-D3(BJ)": 26.2, "r²SCAN-D4": 34.3, "LC-ωPBE-D3(BJ)": 27.7, "ωB97M-V in C-PCM": 39.9}}, "net_reaction": {"about": "That bond's reaction with the neutral reagent, between separate molecules in the continuum with no explicit water, each at 1 mol/L but for water, which is pure. The form of [OH][Zn](<-[OH2])(<-[OH2])[O][Zn]([OH])(<-[OH2])<-[OH2] that is used has OH(Zn) and OH(Zn)(Zn) in place of the named form's O(Zn)(Zn) and OH₂(Zn), since none was found that is clearly lower by ωB97M-V. Against eight measured equilibria, ωB97M-V's net reactions are 28 kJ/mol (109%) too favourable for the four in which HF replaces a borate's OH, and 6 (47%) off on average for the rest.", "smiles": "CC(=O)O + [OH][Zn](<-[OH2])(<-[OH2])[O][Zn]([OH])(<-[OH2])<-[OH2] >> CC(=O)[O][Zn]([OH])(<-[OH2])<-[OH2] + [OH][Zn]([OH])(<-[OH2])<-[OH2]", "free_energy_at_25_C_kJ_per_mol": {"ωB97M-V": 11.5, "PBE0-D3(BJ)": 16.8, "r²SCAN-D4": 20.1, "LC-ωPBE-D3(BJ)": 15.2, "CCSD(T)": 6.8, "ωB97M-V in C-PCM": 30.9}, "energy_without_thermal_terms_by_ωB97M-V_kJ_per_mol": 31.4}, "starts_in_the_search": 10074, "series": ["Zn(OH)(H₂O)₂ bound to a metal through O, in which what changes is the group that leaves", "Zn(OH)(H₂O)₂–OZn(OH)(H₂O)₂ with each etchant"], "structures_ang": {"the separate cluster": ["O -0.605 -3.624 -0.699", "Zn -0.295 -1.828 -0.171", "O -1.988 -0.972 0.653", "O 0.930 -1.546 1.468", "O 0.403 -0.329 -1.268", "Zn 0.330 1.320 -0.140", "O -1.556 1.515 0.321", "O 0.944 2.981 -1.228", "O 1.636 0.887 1.240", "H 0.027 -3.891 -1.382", "H -2.810 -1.234 0.212", "H -1.909 0.059 0.555", "H 1.707 -2.126 1.479", "H 1.834 2.918 -1.614", "H -1.686 2.044 1.121", "H -0.098 -0.233 -2.091", "H 0.359 3.230 -1.963", "H 1.492 1.397 2.049", "H 1.285 -0.569 1.457"], "the reactants' complex": ["O -0.934 0.867 -2.273", "Zn 0.832 0.310 -1.614", "O 2.513 3.100 -0.069", "O 1.012 -1.709 -2.140", "O 0.585 0.092 0.353", "Zn -1.268 0.454 0.958", "O -0.958 1.822 2.553", "O -2.241 -0.665 -0.550", "O -1.881 -0.959 2.341", "O -0.848 -3.246 1.638", "C -0.328 -3.418 0.501", "C 0.903 -4.293 0.385", "O -0.763 -2.867 -0.562", "O 2.448 1.299 -1.984", "O 0.132 3.732 1.000", "O -1.810 2.151 -0.183", "H -0.991 1.066 -3.217", "H 2.419 1.720 -2.855", "H 2.505 2.418 -0.818", "H 0.349 -2.242 -1.607", "H 0.819 -1.895 -3.073", "H 1.026 3.509 0.616", "H -1.914 -0.223 -1.381", "H -1.782 -1.553 -0.534", "H -2.845 -1.021 2.424", "H -1.566 -1.871 2.037", "H -0.468 2.597 2.174", "H 0.976 -4.997 1.224", "H 1.787 -3.634 0.409", "H 0.915 -4.833 -0.572", "H 1.219 0.644 0.832", "H 3.147 2.760 0.580", "H 0.139 4.685 1.172", "H -0.409 1.469 3.269", "H -1.195 2.875 0.073", "H -1.525 1.855 -1.102"], "saddle 1": ["O -0.306 1.156 -2.126", "Zn 1.231 0.606 -1.008", "O 2.698 1.865 -1.049", "O 1.670 -1.362 -1.521", "O 0.448 0.200 0.777", "Zn -1.451 -0.166 0.714", "O -2.273 1.657 1.163", "O -2.049 -0.450 -1.213", "O -2.378 -1.569 1.793", "O -1.293 -3.789 1.120", "C -0.459 -3.601 0.185", "C 0.558 -4.678 -0.125", "O -0.421 -2.529 -0.494", "O 1.512 3.786 0.268", "O 0.976 2.343 2.514", "O -1.089 3.205 -0.588", "H -0.107 1.260 -3.067", "H 2.050 3.103 -0.257", "H 3.459 1.532 -0.552", "H 0.902 -1.924 -1.184", "H 1.728 -1.523 -2.476", "H -1.855 2.326 0.525", "H -1.411 0.171 -1.731", "H -1.688 -1.352 -1.336", "H -1.984 -2.490 1.553", "H -2.305 -1.468 2.755", "H -3.233 1.720 1.039", "H 0.334 -5.615 0.401", "H 1.552 -4.319 0.188", "H 0.601 -4.854 -1.211", "H 0.647 0.914 1.420", "H 1.981 4.630 0.198", "H 1.780 2.228 3.041", "H 1.232 2.962 1.785", "H -0.221 3.525 -0.252", "H -0.836 2.502 -1.252"], "intermediate 1": ["O 0.076 2.125 -2.281", "Zn 1.609 1.468 -1.247", "O 3.377 2.206 -1.311", "O -0.547 -0.321 2.744", "O 0.760 1.202 0.539", "Zn -1.000 0.146 0.628", "O -2.058 1.936 1.136", "O -1.633 0.385 -1.424", "O -2.788 -1.020 0.956", "O -1.347 -3.210 0.709", "C -0.278 -2.833 0.170", "C 0.732 -3.848 -0.314", "O 0.020 -1.600 -0.010", "O 2.162 -0.221 2.291", "O 1.777 -0.591 -1.681", "O -1.344 3.726 -0.725", "H 0.236 2.321 -3.215", "H 1.759 0.328 1.559", "H 3.452 2.841 -2.037", "H -0.907 -1.184 2.999", "H 0.436 -0.422 2.774", "H -1.826 2.642 0.466", "H -1.007 1.038 -1.883", "H -1.519 -0.457 -1.889", "H -2.369 -1.932 0.938", "H -3.150 -0.911 1.849", "H -3.020 1.829 1.080", "H 0.429 -4.871 -0.062", "H 1.716 -3.627 0.127", "H 0.838 -3.754 -1.407", "H 0.636 2.059 0.971", "H 2.466 -1.033 1.858", "H 1.179 -1.087 -1.047", "H 2.671 -0.937 -1.539", "H -0.763 4.412 -0.364", "H -0.773 3.196 -1.359"], "saddle 2": ["O -1.878 -1.049 -0.993", "Zn -0.335 -0.676 -2.307", "O -0.893 0.453 -3.764", "O 0.229 -2.572 -2.863", "O 1.137 -0.070 -1.195", "Zn 0.809 -0.733 1.332", "O 1.455 -0.924 3.321", "O -0.462 -2.120 0.913", "O 2.650 -1.122 0.483", "O 1.080 1.661 3.483", "C 0.419 1.972 2.467", "C -0.174 3.353 2.332", "O 0.182 1.157 1.496", "O -2.101 1.480 -0.075", "O 0.667 -3.908 -0.648", "O -1.485 2.678 -2.475", "H -1.434 -1.516 -0.213", "H -1.280 1.449 0.467", "H -1.682 0.104 -4.202", "H 0.414 -3.142 -2.050", "H -0.428 -3.052 -3.391", "H 1.368 0.042 3.582", "H -2.096 -0.143 -0.640", "H -0.908 -2.464 1.700", "H 2.296 -0.692 -0.374", "H 3.371 -0.563 0.812", "H 0.841 -1.418 3.888", "H -1.265 3.279 2.472", "H 0.001 3.746 1.320", "H 0.237 4.037 3.085", "H 1.180 0.896 -1.164", "H -1.852 1.974 -0.895", "H 0.255 -3.265 0.010", "H 1.613 -3.919 -0.439", "H -0.675 3.210 -2.465", "H -1.256 1.855 -3.013"], "the products' complex": ["O -1.218 0.338 -1.872", "Zn 0.448 1.143 -2.741", "O 0.110 2.550 -3.993", "O 1.011 -0.627 -3.673", "O 1.748 1.496 -1.317", "Zn 0.086 -0.531 1.313", "O 2.026 -1.007 1.787", "O -0.478 -1.535 -0.245", "O 0.398 1.415 0.867", "O -2.839 0.042 2.107", "C -2.179 -0.427 3.060", "C -2.839 -0.704 4.391", "O -0.924 -0.708 2.992", "O -2.210 1.868 0.199", "O 1.599 -2.286 -1.725", "O 3.273 -0.443 -0.463", "H -0.970 -0.446 -1.270", "H -2.810 2.626 0.263", "H -0.561 2.279 -4.636", "H 1.776 -0.532 -4.261", "H 1.271 -1.316 -2.980", "H 2.162 -1.941 2.009", "H -1.659 0.971 -1.259", "H -1.161 -2.188 -0.039", "H 0.954 1.500 0.011", "H -0.480 1.806 0.646", "H 2.604 -0.821 0.987", "H -3.905 -0.447 4.372", "H -2.331 -0.121 5.176", "H -2.717 -1.768 4.647", "H 2.204 2.339 -1.447", "H -2.500 1.217 0.888", "H 2.327 -1.781 -1.302", "H 0.807 -2.088 -1.145", "H 4.215 -0.227 -0.517", "H 2.762 0.351 -0.830"], "saddle 3": ["O 0.903 2.007 -1.332", "Zn 0.800 0.319 -2.307", "O 2.293 -0.657 -3.016", "O -0.857 0.310 -3.518", "O -0.057 -0.833 -0.786", "Zn -1.833 0.035 -0.208", "O -2.776 -0.021 -1.908", "O -1.236 1.937 0.140", "O 3.587 -1.714 -1.009", "O -1.005 -0.762 2.716", "C -2.154 -1.141 2.410", "C -2.981 -1.963 3.373", "O -2.719 -0.878 1.282", "O 2.169 1.643 0.942", "O 1.797 -0.975 0.760", "O -0.078 1.830 2.571", "H 1.105 2.775 -1.884", "H 3.643 -2.669 -1.162", "H 2.869 -0.089 -3.548", "H -1.707 0.219 -2.914", "H -0.966 1.125 -4.031", "H -3.465 0.656 -1.965", "H -0.881 2.010 1.067", "H 1.777 1.869 0.039", "H 2.022 -0.012 0.922", "H 3.125 -1.330 -1.827", "H -0.228 -1.732 -1.108", "H -3.245 -2.923 2.902", "H -3.924 -1.435 3.585", "H -2.441 -2.146 4.310", "H 3.060 2.021 0.967", "H 0.843 -0.930 0.042", "H -0.352 0.887 2.651", "H 2.530 -1.318 0.154", "H -0.429 2.088 -0.457", "H 0.810 1.799 2.149"], "intermediate 2": ["O -2.717 1.811 0.630", "Zn 1.673 -0.561 -2.093", "O 3.334 -1.503 -2.105", "O -1.651 0.411 -1.796", "O 0.872 -0.652 -0.165", "Zn -0.899 0.643 0.197", "O 0.135 -0.715 -3.261", "O 0.244 2.244 -0.248", "O -0.411 0.790 2.349", "O -0.536 -2.696 0.431", "C -1.681 -2.268 0.751", "C -2.758 -3.259 1.135", "O -2.004 -1.037 0.756", "O 1.742 2.394 1.857", "O 2.841 -0.062 1.525", "O 1.967 1.479 -1.936", "H -2.671 2.714 0.276", "H 0.385 1.364 2.435", "H 3.429 -2.024 -2.915", "H -0.072 -1.640 -3.459", "H -2.443 -0.147 -1.782", "H -0.984 -0.073 -2.410", "H -0.282 3.011 -0.515", "H 1.198 2.499 1.007", "H 2.618 0.888 1.686", "H -0.156 -0.069 2.719", "H 0.421 -1.538 0.069", "H -3.508 -3.291 0.328", "H -3.272 -2.924 2.048", "H -2.347 -4.266 1.281", "H 2.010 3.277 2.150", "H 1.599 -0.484 0.502", "H 1.247 1.861 -1.289", "H 3.678 -0.050 1.036", "H -2.859 1.925 1.583", "H 1.859 1.946 -2.778"], "saddle 4": ["O 2.052 1.795 -0.526", "Zn 1.894 0.229 -1.662", "O 3.276 -0.728 -2.588", "O 0.347 0.329 -3.007", "O 0.919 -0.857 -0.217", "Zn -1.638 0.821 -0.033", "O -1.765 -0.184 -1.664", "O -0.316 2.294 0.318", "O 2.142 -3.148 -2.719", "O -0.434 1.296 2.834", "C -1.150 0.265 2.775", "C -1.293 -0.622 3.988", "O -1.755 -0.119 1.711", "O -3.452 1.876 0.073", "O 2.181 0.492 1.896", "O -1.020 -2.604 -0.815", "H 2.603 2.515 -0.862", "H 2.602 -2.260 -2.665", "H 4.093 -0.743 -2.069", "H -0.547 0.155 -2.534", "H 0.264 1.190 -3.444", "H -2.610 -0.045 -2.116", "H -0.227 2.156 1.295", "H -3.583 2.547 -0.618", "H 1.384 0.822 2.352", "H 1.407 -3.072 -2.091", "H 0.324 -1.641 -0.318", "H -1.068 -0.072 4.910", "H -0.569 -1.449 3.889", "H -2.299 -1.063 4.036", "H -3.596 2.341 0.914", "H 1.228 -0.730 0.703", "H -1.411 -1.784 -1.229", "H 2.252 1.063 1.091", "H 0.628 2.153 -0.061", "H -0.863 -3.218 -1.547"]}, "run_times": ["search by a learned potential (OrbMol-v2) plus a model of solvation (36 atoms): 994 s on 32 vCPUs (Intel Xeon).", "convergence of saddles, with the descents to their ends, by B3LYP-D4 in C-PCM water, in PySCF, 9 runs (36 atoms): 482 to 5,766 s each on 16 vCPUs (AMD EPYC, Intel Xeon).", "relaxation of the lowest candidates by B3LYP-D4 in C-PCM water, in PySCF, 8 runs (36 atoms): 513 to 1,876 s each on 16 vCPUs (AMD EPYC, Intel Xeon).", "search by a learned potential (OrbMol-v2) plus a model of solvation, 9 runs (11 to 36 atoms): 84 to 1,511 s each on 16 vCPUs (AMD EPYC, Intel Xeon).", "vibrations by B3LYP-D4 in C-PCM water, in PySCF, 10 runs (36 atoms): 1,752 to 3,654 s each on 32 vCPUs (AMD EPYC, Intel Xeon).", "def2-TZVPD single points in PySCF, in four functionals in SMD water, and in ωB97M-V also in C-PCM and a vacuum, 15 runs (36 atoms): 1,480 to 2,375 s each on 8 vCPUs (AMD EPYC, Intel Xeon).", "relaxation of the lowest candidates by B3LYP-D4 in C-PCM water, in PySCF (19 atoms): 254 s on 8 vCPUs (AMD EPYC).", "vibrations by B3LYP-D4 in C-PCM water, in PySCF, 3 runs (16 to 19 atoms): 131 to 961 s each on 16 vCPUs (AMD EPYC).", "relaxation of the lowest candidates by B3LYP-D4 in C-PCM water, in PySCF, 4 runs (8 to 17 atoms): 30 to 497 s each on 4 vCPUs (AMD EPYC, Intel Xeon).", "search by a learned potential (OrbMol-v2) plus a model of solvation (8 atoms): 22 s on 4 vCPUs (AMD EPYC).", "vibrations by B3LYP-D4 in C-PCM water, in PySCF, 2 runs (8 to 11 atoms): 50 to 200 s each on 4 vCPUs (AMD EPYC).", "def2-TZVPD single points in PySCF, in four functionals in SMD water, and in ωB97M-V also in C-PCM and a vacuum, 5 runs (8 to 19 atoms): 44 to 429 s each on 4 vCPUs (AMD EPYC, Intel Xeon)."]}